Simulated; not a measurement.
{"formula": "RbBiSnBr6", "space_group": "P312", "property": "spin–orbit splittings at the band edges", "method": {"name": "r²SCAN with spin–orbit coupling", "program": "dft", "known_error": "In our tests on 11 semiconductors with no atom heavier than tellurium, r²SCAN's split-off energies were typically 5% under the measured ones (in Carrier and Wei, arXiv:cond-mat/0403409), while its gaps are usually too narrow, and its spin splittings have had only one test against measurement (Sakano et al., arXiv:1205.3005)."}, "notes": ["The bands, and so the gap, were made self-consistent with spin–orbit coupling, with no atom moved.", "Coordinates of k are in the reciprocal axes of the conventional cell.", "The remaining notes are on the crystal's structure and ground state.", "Without spin–orbit coupling, the gap in r²SCAN+rVV10 of a compound of Pb, Bi or Po can be far wider than the real one, as it is in PbTe and Bi₂Te₃.", "With spin–orbit coupling a gap in r²SCAN+rVV10 is usually too narrow, so it needn't be nearer the real one than the gap without."], "structure": {"cell": {"a": 7.546, "c": 7.098}, "sites": [["Rb", "1a", 0, 0, 0], ["Bi", "1d", "1/3", "2/3", 0.5], ["Sn", "1f", "2/3", "1/3", 0.5], ["Br", "6l", 0.0108, 0.3801, 0.2595]], "relaxed_in": "r²SCAN+rVV10", "starting_structure": "a calculated one from the Alexandria database"}, "values": {"r²SCAN_gap_without_the_coupling_eV": 2.71, "r²SCAN_gap_with_the_coupling_eV": 1.89, "valence_top_at": "near k = (0.67, −0.33, 0.24)", "conduction_bottom_at": "near k = (0, 0, 0.46)", "valence_spin_splitting_meV": 27, "conduction_spin_splitting_meV": 24, "conduction_spin_splitting_coefficient_α_eV_Å": 0.33}, "ground_state": {"method": "r²SCAN+rVV10", "program": "dft", "energy_above_hull_meV_per_atom": 44, "magnetic_order": "none"}, "notes_on_the_results": {"notes": ["Without the coupling, the conduction edge at A has three levels within 507 meV. With it, the second pair of levels there lies 1.32 eV higher than the first, and the third 1.81 eV higher. The closest fit to one threefold level has a split-off energy of 1.51 eV. That doesn't count as a value, since levels so far apart may be unrelated, and fit by chance.", "Without the coupling, the valence edge isn't a threefold level that lies clear of the other bands, so it gets no split-off energy.", "Spins at the valence edge: the band's two branches lie 27 meV apart, with their spins along [0 0 1]. The edge is a valley away from the k-points at which time reversal makes them meet, so it has no linear coefficient. Of such points the band comes nearest to the edge at A, 61 meV lower, near which its branches part by 2αk, with α of 0.13 eV Å across [0 0 1] and under 0.05 along it.", "Spins at the conduction edge: the band's two branches lie 24 meV apart. The edge lies 0.037 Å⁻¹ from A, where time reversal makes them meet, and 8.0 meV lower than the band there. Near A they part by 2αk, with a linear coefficient α of 0.33 eV Å along [0 0 1] and 0.26 across it. The spins point towards the point or away from it, in a radial pattern. Their component along any one axis makes up at most 47% of their squared length, with each direction of k weighted by its splitting squared. Rashba's pattern makes up 0% of the spins' squared length, with the same weights."]}, "run_times": {"this_property": ["r²SCAN single point, 2 runs (9 atoms): 11 s (36 k-points) and 20 s (150 k-points) on 4 vCPUs (Intel Xeon).", "r²SCAN single point with band energies, 2 runs (9 atoms, 36 k-points): 17 s (bands at 9 k-points) and 23 s (bands at 39 k-points) on 4 vCPUs (Intel Xeon).", "r²SCAN+SOC single point with band energies (9 atoms, 36 k-points, with a search for the band edges over many further k-points): 29 s on 16 vCPUs (Intel Xeon).", "Together these used 12 vCPU-minutes."]}}